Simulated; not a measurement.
{"guest": "S", "face": "Pd(111)", "about": "S in place of Pd, from the face inwards. That bears on whether it gathers at the face of a growing film of Pd, or is buried in it.", "method": "Plane-wave PAW DFT in VASP 6.6.1, with its usual datasets at 450 eV. rev-vdW-DF2 made the structures, from the proposals of the learned potential PET-MAD. RPBE, BEEF-vdW and r²SCAN+rVV10 are single points on those, with all lengths scaled to each one's own lattice. The face is an ideal one, in a small cell with no other defect, and energies are electronic unless they say otherwise. The slab is Pd54, 11.3 Å thick with its lowest 18 atoms held, in a cell of 0.60 nm² by 24.8 Å. Its k-mesh is 3×3 for structures and 4×4 shifted for energies, which are extrapolated from a Gaussian smearing of 0.2 eV, and have a dipole correction. The slab's runs have no spin, and each state was tested for a magnet from one start in rev-vdW-DF2. Against rev-vdW-DF2's, lengths are +1.8% in RPBE, +1.8% in BEEF-vdW, -0.3% in r²SCAN+rVV10. The guest is counted from H2S less H2, in the gas, and the atom that it replaces from solid Pd.", "search": "One Pd atom was replaced in each of 3 of its planes. At each site, PET-MAD relaxed 32 starts up to 1.5 Å off the site, and DFT the lowest one or two that stayed within 2.4 Å of it and left the other atoms on theirs. Any structure in which whole planes of the film had slid was set aside, even if lower, since these values are for the unfaulted film. The guest may be lower between the atoms, on top of the face, or where a neighbour has filled the site, none of which is sought here, and nor is any barrier.", "known_errors": ["Our check against measurements, mostly quoted ones, had only lone atoms in pure metals, with no halogen and only two on a lattice site. It added the interstitials' zero-point energies. For the deepest H's energy against the enthalpy of solution in the bulk, in 14 cases (H), rev-vdW-DF2 was off by a mean 0.11 eV (24% of their mean size), and by 21% in the changes between them, which met our mark. The first figure is 42% in RPBE, 52% in BEEF-vdW and 23% in r²SCAN+rVV10. For the face's state against the deepest, beside the enthalpy of segregation, in 15 cases (C, S, Si and H), rev-vdW-DF2 was off by a mean 0.29 eV (23% of their mean size), and by 56% in the changes between them, which missed our mark. The first figure is 25% in RPBE, 25% in BEEF-vdW and 30% in r²SCAN+rVV10. Those on a lattice site were off by 0.70 eV (50%) and 0.75 eV (79%), against measurements that we had marked beforehand as weak.", "In random samples, the differences between a case's states and tops moved by a mean 0.01 eV (1% of their mean size) and at most 0.10 eV, in 174 cases, with two more k-points each way in rev-vdW-DF2. Lone atoms' formation energies then moved by a mean 0.01 eV (1% of their mean size) and at most 0.14 eV, in 171 cases. The Bader charges' grid wasn't tested.", "Our DFT code, a second code with its own datasets, differed on the energies between states and tops by a mean 0.02 eV (1% of their mean size) and at most 0.14 eV, in 122 cases, and in r²SCAN+rVV10 by a mean 0.02 eV (1% of their mean size) and at most 0.15 eV, in 122 cases. It didn't repeat the formation energies.", "On lattice sites, a larger slab moved those differences in rev-vdW-DF2 by a mean 0.11 eV (13% of their mean size) and at most 0.53 eV, in 18 cases, and the formation energies by a mean 0.09 eV (5% of their mean size) and at most 0.59 eV, in 20 cases.", "Between the atoms, a larger slab moved those differences in rev-vdW-DF2 by a mean 0.08 eV (4% of their mean size) and at most 0.37 eV, in 9 cases, and the formation energies by a mean 0.05 eV (4% of their mean size) and at most 0.20 eV, in 9 cases.", "With three times the starts, on the same potential, 1 of 119 states and 1 of 15 tops were new or over 0.05 eV lower."], "sites": [{"site_under_the_outermost_atoms_Å": 0.0, "the_guest_lies": "in the site", "formation_energy_eV": {"rev-vdW-DF2": -1.05, "RPBE": -0.47, "BEEF-vdW": -0.8, "r²SCAN+rVV10": -1.08, "range": "0.61 eV, 72% of their mean size", "signs": "agree"}, "energy_over_that_at_4.5_Å_eV": {"rev-vdW-DF2": -0.99, "RPBE": -0.93, "BEEF-vdW": -0.9, "r²SCAN+rVV10": -1.07, "range": "0.17 eV, 17% of their mean size", "signs": "agree"}, "in_rev-vdW-DF2": {"move_off_the_site_Å": 0.75, "height_over_the_clean_face's_outermost_atoms_Å": -0.08, "nearest_neighbours_Å": {"Pd": [2.27, 2.35, 2.41, 2.41]}, "bader_charge_e": -0.19, "largest_move_of_a_film_atom_Å": 0.26, "it_and_its_neighbours_Å": "S 0.00 0.00 -0.08; Pd 1.11 1.98 0.08; Pd 0.96 0.19 -2.21; Pd -1.68 1.72 0.02; Pd 2.33 -0.59 0.07"}}, {"site_under_the_outermost_atoms_Å": 2.3, "the_guest_lies": "beside or over the vacancy, rather than in it", "formation_energy_eV": {"rev-vdW-DF2": -0.24, "RPBE": 0.24, "BEEF-vdW": -0.08, "r²SCAN+rVV10": -0.24, "range": "0.48 eV, 240% of their mean size", "signs": "differ"}, "energy_over_that_at_4.5_Å_eV": {"rev-vdW-DF2": -0.18, "RPBE": -0.21, "BEEF-vdW": -0.18, "r²SCAN+rVV10": -0.23, "range": "0.05 eV, 25% of their mean size", "signs": "agree"}, "in_rev-vdW-DF2": {"move_off_the_site_Å": 0.89, "height_over_the_clean_face's_outermost_atoms_Å": -1.55, "nearest_neighbours_Å": {"Pd": [2.25, 2.38, 2.38, 2.39, 2.39]}, "bader_charge_e": -0.04, "largest_move_of_a_film_atom_Å": 0.38, "it_and_its_neighbours_Å": "S 0.00 0.00 -1.55; Pd -0.02 1.23 0.34; Pd 1.35 1.84 -2.21; Pd 1.36 -1.24 -0.04; Pd -1.40 -1.24 -0.06; Pd -1.39 1.82 -2.21"}}, {"site_under_the_outermost_atoms_Å": 4.5, "the_guest_lies": "in the site", "formation_energy_eV": {"rev-vdW-DF2": -0.07, "RPBE": 0.45, "BEEF-vdW": 0.1, "r²SCAN+rVV10": -0.01, "range": "0.52 eV, 330% of their mean size", "signs": "differ"}, "in_rev-vdW-DF2": {"move_off_the_site_Å": 0.7, "height_over_the_clean_face's_outermost_atoms_Å": -4.0, "nearest_neighbours_Å": {"Pd": [2.32, 2.34, 2.41, 2.43, 2.61, 2.79]}, "bader_charge_e": -0.12, "largest_move_of_a_film_atom_Å": 0.12, "it_and_its_neighbours_Å": "S 0.00 0.00 -4.00; Pd 1.05 -1.01 -2.19; Pd -0.38 1.44 -2.20; Pd 2.35 -0.20 -4.50; Pd 0.96 2.18 -4.50; Pd -1.74 -0.98 -2.33; Pd 0.94 -2.58 -4.51"}}], "run_times": ["a search with the learned potential PET-MAD, 4 runs (54 atoms): 36 to 90 s each on 16 vCPUs (AMD EPYC).", "rev-vdW-DF2 single point on a slab in our DFT code, 4 runs (54 atoms): 42 to 422 s each on 16 vCPUs (AMD EPYC, Intel Xeon).", "r²SCAN+rVV10 single point on a slab in our DFT code, 4 runs (54 atoms): 122 to 839 s each on 16 vCPUs (AMD EPYC, Intel Xeon)."]}